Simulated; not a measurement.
{"material": "Zr₃Cu₄Si₂ on Ge(110)", "family": "metallic compounds on silicon and germanium", "design": {"semiconductor": "Ge", "face": "(110)", "contact": "Zr3Cu4Si2"}, "name": "Zr₃Cu₄Si₂ on Ge(110)", "semiconductor": "Ge", "semiconductor_face": "(110)", "contact": "Zr3Cu4Si2", "contact_structure": "relaxed from COD 1539121", "contact_space_group": "P-62m", "spin": "none, so any magnetic order is left out", "terminating_element": null, "segregated_element": null, "method": "Periodic cells of alternating semiconductor and contact, each with two interfaces and its own orientation of the contact, which takes the strain. The learned potential PET-MAD chose each cell's endings and arrangement. Our DFT code then relaxed all but the semiconductor's middle in r²SCAN (PAW, 480 eV). A barrier joins r²SCAN's Fermi level to the bulk's HSE06 band edges through the electrostatic potential in that middle, with spin–orbit coupling in the valence edge. It and the interface energy are means of the cell's two interfaces. The interface energy is against the bulk semiconductor and the strained contact, whose strain energy is the learned potential's, at the chemical potentials given, which are in the middle of any range that is left free, and against the pure element for any added atoms. That with no reservoir has each cell at the potentials that favour it least, of those that the two crystals allow. A relaxation has settled once its forces are under 0.12 eV/Å and the next step promises under 0.03 eV, or once they are under 0.35 eV/Å and two steps have gained under 0.03 eV.", "check_against_measurements": {"summary": "This method failed its comparison with measurements on such contacts. Against published barriers of 12 compound contacts on Si and Ge, half of them sputtered nitrides and most with one reading, it was 0.30 eV off (root mean square). The difference between two contacts was 0.36 eV off, which is worse than the 0.26 eV of predicting none, and had the right sign in only 7 of 18 pairs that differ by 0.2 eV or more. Three of the nitrides, including the worst miss, had an amorphous layer at the interface, which the calculation lacks, but it fails without them too. SiGe and interface energies are unchecked. So these values are this method's, and aren't known to be a real contact's.", "properties": {}}, "known_limit": "In the comparison with measurements, six of the seven contacts on Ge whose electron barriers were calculated under 0.35 eV measure 0.49 to 0.60 eV. So a low calculated electron barrier on Ge, or a high one for holes, is probably not a real contact's.", "notes": ["with one cell, the barrier is that of the arrangement found, and another search could give a different one", "every interface is clean and at 0 K; the search lets the outer 3 to 4 Å of each crystal mix, which for a reactive metal can take up most or all of the contact, as that may be only 11 Å thick", "the search is short and can miss the lowest arrangement, and the barriers have no image lowering or band bending", "the k-mesh is shifted to leave out the zone's centre, so states at a band's very edge aren't sampled; a negative barrier means that the Fermi level lies in the band, and its size is rough", "VASP supplied the band edges' small steps from the k-mesh to the true extrema, and the spin–orbit shift"], "caution": "Some of these results are doubtful; see the notes after them.", "electron_barrier_eV": 0.5, "hole_barrier_eV": 0.15, "hse06_band_gap_eV": 0.65, "interface_energy_J_per_m2": 0.37, "interface_energy_with_no_reservoir_J_per_m2": 1.2, "values_are": "means over the cells", "cells_without_a_result": 0, "barrier_standard_error_eV": 0.14, "barrier_standard_error_is": "from the difference between a cell's two interfaces", "chemical_potentials_against_the_elements_eV": {"Ge": 0.0, "Zr": -0.57, "Cu": -0.42, "Si": -0.85}, "cells": [{"contact_face": "(11-20)", "contact_strains_percent": [3.5, 0.6], "area_angstrom2": 91.1, "formula": "Cu34Ge104Si16Zr33", "electron_barrier_eV": 0.5, "hole_barrier_eV": 0.15, "interface_energy_J_per_m2": 0.37, "rough_electron_barriers_at_the_semiconductors_upper_and_lower_faces_from_the_field_in_its_middle_eV": [0.64, 0.35], "k_mesh": [4, 2, 1], "largest_force_eV_per_angstrom": 0.05, "relaxation_settled": true, "thickest_mixed_layer_angstrom": 1.5, "contact_atoms": 83, "contact_atoms_over_3.6_angstrom_from_the_semiconductors": 53, "structure_from_the_learned_potential": {"lattice_angstrom": [[8.027, 0.0, 0.0], [0.0, 11.351, 0.0], [0.016, -4.029, 40.682]], "species": ["Cu", "Cu", "Cu", "Cu", "Cu", "Cu", "Si", "Si", "Cu", "Cu", "Si", "Si", "Zr", "Zr", "Zr", "Zr", "Cu", "Zr", "Zr", "Cu", "Ge", "Ge", "Ge", "Ge", "Zr", "Ge", "Ge", "Ge", "Ge", "Ge", "Ge", "Ge", "Ge", "Ge", "Ge", "Ge", "Ge", "Ge", "Ge", "Ge", "Ge", "Ge", "Ge", "Ge", "Ge", "Ge", "Ge", "Ge", "Ge", "Ge", "Ge", "Ge", "Ge", "Ge", "Ge", "Ge", "Ge", "Ge", "Ge", "Ge", "Ge", "Ge", "Ge", "Ge", "Ge", "Ge", "Ge", "Ge", "Ge", "Ge", "Ge", "Ge", "Ge", "Ge", "Ge", "Ge", "Ge", "Ge", "Ge", "Ge", "Ge", "Ge", "Ge", "Ge", "Ge", "Ge", "Ge", "Ge", "Ge", "Ge", "Ge", "Ge", "Ge", "Ge", "Ge", "Ge", "Ge", "Ge", "Ge", "Ge", "Ge", "Ge", "Ge", "Ge", "Ge", "Ge", "Ge", "Ge", "Ge", "Ge", "Ge", "Ge", "Ge", "Ge", "Ge", "Ge", "Ge", "Zr", "Zr", "Ge", "Ge", "Ge", "Ge", "Ge", "Ge", "Ge", "Ge", "Zr", "Zr", "Zr", "Zr", "Zr", "Zr", "Cu", "Cu", "Cu", "Cu", "Cu", "Cu", "Cu", "Cu", "Si", "Si", "Si", "Si", "Zr", "Zr", "Zr", "Zr", "Zr", "Zr", "Cu", "Cu", "Cu", "Cu", "Cu", "Cu", "Si", "Si", "Si", "Si", "Cu", "Cu", "Zr", "Zr", "Zr", "Zr", "Zr", "Zr", "Cu", "Cu", "Cu", "Cu", "Cu", "Cu", "Si", "Si", "Si", "Si", "Cu", "Cu", "Zr", "Zr", "Zr", "Zr", "Zr", "Zr"], "cartesian_positions_angstrom": [[6.023, 9.642, -16.744], [2.01, 9.657, -16.724], [2.009, 5.419, -15.952], [6.021, 5.392, -15.948], [2.011, 2.54, -15.924], [6.024, 2.547, -15.918], [6.021, 7.712, -15.306], [2.007, 7.719, -15.297], [8.027, 4.043, -15.228], [4.018, 4.041, -15.228], [6.022, 0.152, -15.146], [2.009, 0.131, -15.073], [4.009, 9.547, -14.522], [0.009, 9.549, -14.52], [3.984, 1.681, -13.907], [0.04, 1.682, -13.909], [2.008, 4.167, -13.803], [8.019, 6.408, -13.87], [4.026, 6.407, -13.87], [6.021, 4.071, -13.768], [6.021, 8.239, -12.856], [2.01, 8.232, -12.809], [8.025, 4.114, -12.288], [4.02, 4.116, -12.288], [2.011, 11.029, -12.238], [4.795, 10.878, -12.189], [7.255, 10.888, -12.192], [6.026, 2.131, -12.092], [2.012, 2.483, -11.982], [6.027, 7.18, -10.415], [2.014, 7.157, -10.41], [8.026, 5.664, -10.286], [4.026, 5.664, -10.285], [4.03, 11.334, -9.844], [8.016, 11.335, -9.844], [2.009, 1.414, -9.792], [6.022, 1.458, -9.751], [6.022, 8.392, -8.136], [2.009, 8.383, -8.138], [4.017, 4.376, -8.109], [8.024, 4.376, -8.109], [4.012, 9.805, -7.964], [8.034, 9.806, -7.964], [2.008, 2.961, -7.934], [6.02, 2.98, -7.917], [6.02, 7.095, -6.02], [6.02, 1.419, -6.02], [2.007, 7.095, -6.02], [2.007, 1.419, -6.02], [0.0, 0.0, -6.02], [0.0, 5.676, -6.02], [4.013, 0.0, -6.02], [4.013, 5.676, -6.02], [0.0, 9.932, -4.013], [0.0, 4.257, -4.013], [4.013, 9.932, -4.013], [4.013, 4.257, -4.013], [2.007, 2.838, -4.013], [2.007, 8.514, -4.013], [6.02, 2.838, -4.013], [6.02, 8.514, -4.013], [2.007, 1.419, -2.007], [2.007, 7.095, -2.007], [6.02, 1.419, -2.007], [6.02, 7.095, -2.007], [4.013, 5.676, -2.007], [4.013, 0.0, -2.007], [0.0, 5.676, -2.007], [0.0, 0.0, -2.007], [4.013, 4.257, 0.0], [4.013, 9.932, 0.0], [0.0, 4.257, 0.0], [0.0, 9.932, 0.0], [6.02, 8.514, 0.0], [6.02, 2.838, 0.0], [2.007, 8.514, 0.0], [2.007, 2.838, 0.0], [6.02, 7.095, 2.007], [6.02, 1.419, 2.007], [2.007, 7.095, 2.007], [2.007, 1.419, 2.007], [0.0, 0.0, 2.007], [0.0, 5.676, 2.007], [4.013, 0.0, 2.007], [4.013, 5.676, 2.007], [0.0, 9.932, 4.013], [0.0, 4.257, 4.013], [4.013, 9.932, 4.013], [4.013, 4.257, 4.013], [2.007, 2.838, 4.013], [2.007, 8.514, 4.013], [6.02, 2.838, 4.013], [6.02, 8.514, 4.013], [2.007, 1.419, 6.02], [2.007, 7.095, 6.02], [6.02, 1.419, 6.02], [6.02, 7.095, 6.02], [4.013, 5.676, 6.02], [4.013, 0.0, 6.02], [0.0, 5.676, 6.02], [0.0, 0.0, 6.02], [4.013, 9.809, 7.85], [8.026, 9.809, 7.85], [6.019, 2.913, 8.065], [2.006, 2.913, 8.066], [6.018, 8.455, 8.016], [2.005, 8.455, 8.016], [8.025, 4.4, 8.249], [4.011, 4.4, 8.249], [4.023, 11.023, 9.91], [0.01, 11.023, 9.91], [6.03, 1.204, 9.923], [2.017, 1.204, 9.923], [1.993, 7.319, 10.225], [6.007, 7.319, 10.225], [8.011, 5.839, 10.387], [3.998, 5.839, 10.387], [2.015, 9.943, 11.688], [6.028, 9.944, 11.688], [6.034, 1.456, 12.37], [2.021, 1.456, 12.37], [6.034, 7.495, 12.928], [2.02, 7.494, 12.928], [6.032, 3.883, 12.971], [2.019, 3.884, 12.971], [0.013, 11.276, 13.222], [4.026, 11.276, 13.222], [8.04, 5.622, 13.336], [4.028, 5.622, 13.336], [4.028, 8.802, 14.295], [0.016, 8.802, 14.295], [0.013, 2.455, 14.308], [4.026, 2.455, 14.308], [6.033, 11.23, 14.639], [2.02, 11.23, 14.639], [6.036, 6.956, 15.43], [2.023, 6.956, 15.429], [6.038, 4.219, 15.446], [2.024, 4.219, 15.447], [0.017, 5.585, 16.054], [4.03, 5.585, 16.054], [6.034, 1.828, 16.146], [2.02, 1.827, 16.147], [6.035, 9.342, 16.163], [2.021, 9.343, 16.163], [4.029, 11.268, 16.621], [0.015, 11.268, 16.62], [0.015, 3.269, 17.432], [4.028, 3.269, 17.432], [0.018, 7.897, 17.419], [4.028, 7.897, 17.419], [2.023, 5.58, 17.679], [6.037, 5.579, 17.677], [2.025, 9.832, 18.51], [6.039, 9.832, 18.508], [2.024, 1.325, 18.501], [6.037, 1.325, 18.5], [2.022, 7.447, 19.27], [6.036, 7.446, 19.264], [2.022, 3.722, 19.271], [6.035, 3.723, 19.27], [0.018, 11.252, 19.258], [4.032, 11.252, 19.258], [0.017, 5.584, 19.832], [4.03, 5.584, 19.832], [0.013, 8.91, 20.533], [4.033, 8.91, 20.533], [0.016, 2.25, 20.516], [4.031, 2.25, 20.516], [2.025, 11.243, 20.774], [6.038, 11.243, 20.773], [2.026, 4.183, 21.638], [6.04, 4.184, 21.638], [2.025, 6.998, 21.652], [6.038, 6.994, 21.644], [2.023, 1.774, 22.352], [6.037, 1.772, 22.354], [2.024, 9.376, 22.383], [6.037, 9.377, 22.389], [0.024, 5.595, 22.446], [4.028, 5.595, 22.446], [0.019, 11.25, 22.884], [4.03, 11.25, 22.883], [0.016, 3.225, 23.623], [4.032, 3.226, 23.624], [0.025, 7.935, 23.683], [4.026, 7.935, 23.684]]}, "structure_relaxed_in_r2scan": {"lattice_angstrom": [[8.027, 0.0, 0.0], [0.0, 11.351, 0.0], [0.014, -4.024, 40.685]], "species": ["Cu", "Cu", "Cu", "Cu", "Cu", "Cu", "Si", "Si", "Cu", "Cu", "Si", "Si", "Zr", "Zr", "Zr", "Zr", "Cu", "Zr", "Zr", "Cu", "Ge", "Ge", "Ge", "Ge", "Zr", "Ge", "Ge", "Ge", "Ge", "Ge", "Ge", "Ge", "Ge", "Ge", "Ge", "Ge", "Ge", "Ge", "Ge", "Ge", "Ge", "Ge", "Ge", "Ge", "Ge", "Ge", "Ge", "Ge", "Ge", "Ge", "Ge", "Ge", "Ge", "Ge", "Ge", "Ge", "Ge", "Ge", "Ge", "Ge", "Ge", "Ge", "Ge", "Ge", "Ge", "Ge", "Ge", "Ge", "Ge", "Ge", "Ge", "Ge", "Ge", "Ge", "Ge", "Ge", "Ge", "Ge", "Ge", "Ge", "Ge", "Ge", "Ge", "Ge", "Ge", "Ge", "Ge", "Ge", "Ge", "Ge", "Ge", "Ge", "Ge", "Ge", "Ge", "Ge", "Ge", "Ge", "Ge", "Ge", "Ge", "Ge", "Ge", "Ge", "Ge", "Ge", "Ge", "Ge", "Ge", "Ge", "Ge", "Ge", "Ge", "Ge", "Ge", "Ge", "Ge", "Zr", "Zr", "Ge", "Ge", "Ge", "Ge", "Ge", "Ge", "Ge", "Ge", "Zr", "Zr", "Zr", "Zr", "Zr", "Zr", "Cu", "Cu", "Cu", "Cu", "Cu", "Cu", "Cu", "Cu", "Si", "Si", "Si", "Si", "Zr", "Zr", "Zr", "Zr", "Zr", "Zr", "Cu", "Cu", "Cu", "Cu", "Cu", "Cu", "Si", "Si", "Si", "Si", "Cu", "Cu", "Zr", "Zr", "Zr", "Zr", "Zr", "Zr", "Cu", "Cu", "Cu", "Cu", "Cu", "Cu", "Si", "Si", "Si", "Si", "Cu", "Cu", "Zr", "Zr", "Zr", "Zr", "Zr", "Zr"], "cartesian_positions_angstrom": [[6.02, 9.642, -16.708], [2.007, 9.644, -16.706], [2.007, 5.42, -15.93], [6.02, 5.404, -15.914], [2.007, 2.57, -15.904], [6.02, 2.546, -15.893], [6.02, 7.712, -15.255], [2.007, 7.717, -15.255], [8.016, 4.074, -15.203], [4.025, 4.073, -15.203], [6.02, 0.144, -15.108], [2.007, 0.128, -15.05], [4.003, 9.566, -14.498], [0.011, 9.566, -14.497], [3.972, 1.711, -13.925], [0.042, 1.712, -13.925], [2.007, 4.2, -13.76], [8.017, 6.405, -13.792], [4.023, 6.405, -13.792], [6.02, 4.086, -13.709], [6.02, 8.231, -12.828], [2.007, 8.254, -12.809], [8.035, 4.078, -12.24], [4.005, 4.078, -12.24], [2.008, 11.015, -12.174], [4.773, 10.931, -12.224], [7.27, 10.932, -12.224], [6.02, 2.076, -12.102], [2.007, 2.397, -12.013], [6.02, 7.15, -10.397], [2.007, 7.15, -10.382], [8.026, 5.658, -10.255], [4.015, 5.658, -10.255], [4.029, 11.329, -9.845], [8.012, 11.33, -9.845], [2.007, 1.408, -9.78], [6.02, 1.443, -9.758], [6.02, 8.397, -8.13], [2.007, 8.387, -8.124], [4.016, 4.366, -8.097], [8.024, 4.366, -8.097], [4.006, 9.803, -7.97], [8.034, 9.803, -7.97], [2.007, 2.961, -7.932], [6.02, 2.972, -7.929], [6.02, 7.095, -6.02], [6.02, 1.419, -6.02], [2.007, 7.095, -6.02], [2.007, 1.419, -6.02], [0.0, 0.0, -6.02], [0.0, 5.676, -6.02], [4.013, 0.0, -6.02], [4.013, 5.676, -6.02], [0.0, 9.932, -4.013], [0.0, 4.257, -4.013], [4.013, 9.932, -4.013], [4.013, 4.257, -4.013], [2.007, 2.838, -4.013], [2.007, 8.514, -4.013], [6.02, 2.838, -4.013], [6.02, 8.514, -4.013], [2.007, 1.419, -2.007], [2.007, 7.095, -2.007], [6.02, 1.419, -2.007], [6.02, 7.095, -2.007], [4.013, 5.676, -2.007], [4.013, 0.0, -2.007], [0.0, 5.676, -2.007], [0.0, 0.0, -2.007], [4.013, 4.257, 0.0], [4.013, 9.932, 0.0], [0.0, 4.257, 0.0], [0.0, 9.932, 0.0], [6.02, 8.514, 0.0], [6.02, 2.838, 0.0], [2.007, 8.514, 0.0], [2.007, 2.838, 0.0], [6.02, 7.095, 2.007], [6.02, 1.419, 2.007], [2.007, 7.095, 2.007], [2.007, 1.419, 2.007], [0.0, 0.0, 2.007], [0.0, 5.676, 2.007], [4.013, 0.0, 2.007], [4.013, 5.676, 2.007], [0.0, 9.932, 4.013], [0.0, 4.257, 4.013], [4.013, 9.932, 4.013], [4.013, 4.257, 4.013], [2.007, 2.838, 4.013], [2.007, 8.514, 4.013], [6.02, 2.838, 4.013], [6.02, 8.514, 4.013], [2.007, 1.419, 6.02], [2.007, 7.095, 6.02], [6.02, 1.419, 6.02], [6.02, 7.095, 6.02], [4.013, 5.676, 6.02], [4.013, 0.0, 6.02], [0.0, 5.676, 6.02], [0.0, 0.0, 6.02], [4.017, 9.811, 7.839], [8.03, 9.811, 7.839], [6.023, 2.921, 8.037], [2.01, 2.921, 8.037], [6.023, 8.463, 8.007], [2.01, 8.464, 8.007], [8.03, 4.388, 8.238], [4.017, 4.388, 8.238], [4.022, 11.026, 9.889], [0.008, 11.026, 9.889], [6.028, 1.194, 9.874], [2.015, 1.195, 9.874], [2.011, 7.3, 10.201], [6.024, 7.303, 10.202], [8.03, 5.804, 10.363], [4.018, 5.804, 10.363], [2.018, 10.016, 11.698], [6.031, 10.014, 11.698], [6.03, 1.526, 12.301], [2.017, 1.527, 12.301], [6.032, 7.564, 12.946], [2.019, 7.565, 12.943], [6.032, 3.892, 12.985], [2.018, 3.892, 12.985], [0.011, 11.336, 13.176], [4.025, 11.336, 13.176], [8.038, 5.658, 13.262], [4.025, 5.658, 13.262], [4.025, 8.883, 14.335], [0.012, 8.883, 14.335], [0.012, 2.44, 14.34], [4.025, 2.44, 14.34], [6.032, 11.235, 14.704], [2.019, 11.236, 14.704], [6.033, 6.988, 15.456], [2.019, 6.988, 15.454], [6.032, 4.234, 15.461], [2.019, 4.234, 15.462], [0.013, 5.606, 16.017], [4.026, 5.606, 16.017], [6.033, 1.84, 16.183], [2.019, 1.839, 16.184], [6.033, 9.36, 16.213], [2.019, 9.36, 16.213], [4.027, 11.279, 16.769], [0.012, 11.279, 16.769], [0.014, 3.305, 17.45], [4.025, 3.305, 17.45], [0.015, 7.89, 17.441], [4.025, 7.89, 17.441], [2.02, 5.591, 17.697], [6.033, 5.59, 17.694], [2.02, 9.833, 18.554], [6.034, 9.832, 18.553], [2.02, 1.35, 18.543], [6.034, 1.35, 18.54], [2.02, 7.446, 19.296], [6.034, 7.443, 19.291], [2.02, 3.739, 19.296], [6.033, 3.739, 19.293], [0.013, 11.257, 19.348], [4.028, 11.257, 19.348], [0.012, 5.592, 19.886], [4.028, 5.592, 19.886], [0.008, 8.899, 20.562], [4.032, 8.899, 20.562], [0.01, 2.267, 20.552], [4.03, 2.267, 20.552], [2.021, 11.259, 20.82], [6.034, 11.251, 20.822], [2.021, 4.185, 21.669], [6.034, 4.182, 21.668], [2.021, 7.004, 21.681], [6.034, 7.003, 21.68], [2.021, 1.787, 22.392], [6.034, 1.773, 22.396], [2.021, 9.383, 22.41], [6.034, 9.381, 22.423], [0.014, 5.593, 22.482], [4.028, 5.593, 22.482], [0.017, 11.249, 22.912], [4.024, 11.249, 22.912], [0.005, 3.232, 23.669], [4.036, 3.232, 23.669], [0.026, 7.933, 23.699], [4.016, 7.933, 23.699]]}}], "notes_on_the_results": {"notes": ["at hole barriers under 0.02 eV the Fermi level is inside r²SCAN's own valence band, whose holes may hold the barrier up", "the search could add or remove atoms at the chemical potentials given, as if from a reservoir, and the interface energy includes what that gained; had the two crystals been their only source, with pure elements left over, the same cells would give 1.20 J/m², or less if those elements reacted in turn"]}, "run_times": ["structure search with the learned potential PET-MAD (187 atoms): 926 s on 16 vCPUs (AMD EPYC).", "r²SCAN relaxation in our DFT code (187 atoms): 176 s on 60 vCPUs (AMD EPYC).", "r²SCAN single point in our DFT code (187 atoms): 397 s on 60 vCPUs (AMD EPYC)."]}